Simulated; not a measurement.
{"series": "Scattering at the faces of Ru (hcp), with one adsorbed N in the cell", "what_changes": "the face", "about": "These values are gathered from the members' own records, and the series may have further members that aren't given here. A pair of members is compared in the methods that have both. The methods disagree on it if two put it in opposite orders, each by more than any stated margin, and it's otherwise too close to tell if one is within that margin. Signs are counted likewise. A percentage is null where the mean size is within the margin. Agreement between methods doesn't show that they're right.", "quantities": [{"quantity": "the defect's cross-section, in Å²", "methods_and_checks": ["Plane-wave PAW DFT in the DFT code gave the probabilities with which the face reflects each Bloch state at the Fermi level of a half-infinite crystal into each other one. Boltzmann's equation then gave what that costs a current along the face, with the crystal's own band velocities and one mean free path for all states. Nothing is fitted. Structures were relaxed in r²SCAN (with rVV10 under a sheet), in cells about 1 nm wide, but for steps and ordered layers. A learned potential first relaxed any defects and roughness, and annealed or melted any cover that was laid at random, which may have ordered. All methods share those structures. Faces and their endings were chosen by their geometry, and not by their energies. drift_lost is 0 for a face that keeps every electron's velocity along it, and 1 for a diffuse one, and it passes 1 where electrons are turned back. One minus it is the specularity that gives a thick film the same resistivity under Fuchs' boundary condition on this crystal's own Fermi surface. That isn't the one that the free-electron formula would fit, nor the share that keeps its wavevector. The added resistivity times the thickness is for one such face on a film that is much thicker than the mean free path, and doesn't depend on that path. Both are means over the current's directions in the face, unless one is named. A point defect's cross-section is the rise in drift_lost over the flat bare face's, times the area for each defect. The atoms are frozen. Left out are roughness on scales beyond the cell, any conduction by surface states or by a covering layer itself, collisions while an electron lingers at the face, and a thin film's own quantised bands. This method missed its lab check. The main method differed from 14 measured rises in resistivity of thin single-crystal films, of 6 elemental metals, by a factor of 1.8 on average (all too low), with a guessed roughness or cover and the other face diffuse. In the one magnet it was over fourfold too low. It differed from 12 measured effects of covering or roughening a face by a factor of 2.0 on average, and on differences between one metal's covers did hardly better than predicting none. Nearly all of those measurements are from one laboratory. No compound has a firm check. Earlier calculations of scattering at faces missed too. For adsorbates in eight small cells, a cutoff of 570 eV, a thicker slab and a denser self-consistent mesh each moved drift_lost by at most 1.5%, four times the summed k-points by at most 3% (but one bare face's by 7%), and a deeper and finer relaxation by at most 6%. Cells 1.5 times as wide moved it by at most 3% for four rough faces and by +13% for an oxidised one, and raised four lone adsorbates' cross-sections by 0 to 23%. A smearing of 0.2 eV can itself change a face's reflections. Quantum wave packets, in tight-binding models fitted to DFT, were run on wide unrelaxed films 4 to 10 nm thick, with a lifetime of 15 fs. Their rise over the bulk's resistivity was the following multiple of this model's for the same finite film: 1.07 to 1.4 for rough Cu(111) and Cu(100), 1.4 to 1.6 for rough Rh(111), 1.6 to 2.4 for rough Mo(100), 0.8 to 0.9 for flat Cu(111), 1.2 to 1.3 for flat Rh(111), and 1.6 to 1.9 for flat Mo(100). On flat Cu(100) they gave a rise of 2 to 4%, where this model gives under 0.5%."], "members": [{"member": "Ru(0001)", "note": "It has one in each 101 Å².", "r²SCAN": 41.4, "PBEsol": 41.5, "LAK": 41.1}, {"member": "Ru(10-10), ending in Ru that lies 0.78 Å above the next layer", "note": "It has one in each 92 Å².", "r²SCAN": 25.1, "PBEsol": 25.2, "LAK": 25.1}, {"member": "Ru(10-11), ending in Ru that lies 0.34 Å above the next layer", "note": "It has one in each 105 Å².", "r²SCAN": 16.1, "PBEsol": 16.5, "LAK": 16.1}, {"member": "Ru(11-20)", "note": "It has one in each 80 Å².", "r²SCAN": 13.0, "PBEsol": 13.2, "LAK": 12.2}], "agreement": {"margin": 1.5, "all methods": {"on_each_member's_sign": {"agree": 4, "disagree": 0}, "on_each_pair's_order": {"agree": 6, "disagree": 0}}, "PBEsol against r²SCAN": {"on_each_member's_sign": {"agree": 4, "disagree": 0}, "on_each_pair's_order": {"agree": 6, "disagree": 0}, "mean_difference": 0.2, "mean_absolute_difference_as_percent_of_the_mean_size": 0.8, "mean_absolute_difference_in_changes_between_members_as_percent_of_their_mean_size": 1.1}, "LAK against r²SCAN": {"on_each_member's_sign": {"agree": 4, "disagree": 0}, "on_each_pair's_order": {"agree": 6, "disagree": 0}, "mean_difference": -0.275, "mean_absolute_difference_as_percent_of_the_mean_size": 1.2, "mean_absolute_difference_in_changes_between_members_as_percent_of_their_mean_size": 2.9}}}, {"quantity": "the rise in resistivity times thickness for one defect on each nm², in µΩ cm nm", "methods_and_checks": ["Plane-wave PAW DFT in the DFT code gave the probabilities with which the face reflects each Bloch state at the Fermi level of a half-infinite crystal into each other one. Boltzmann's equation then gave what that costs a current along the face, with the crystal's own band velocities and one mean free path for all states. Nothing is fitted. Structures were relaxed in r²SCAN (with rVV10 under a sheet), in cells about 1 nm wide, but for steps and ordered layers. A learned potential first relaxed any defects and roughness, and annealed or melted any cover that was laid at random, which may have ordered. All methods share those structures. Faces and their endings were chosen by their geometry, and not by their energies. drift_lost is 0 for a face that keeps every electron's velocity along it, and 1 for a diffuse one, and it passes 1 where electrons are turned back. One minus it is the specularity that gives a thick film the same resistivity under Fuchs' boundary condition on this crystal's own Fermi surface. That isn't the one that the free-electron formula would fit, nor the share that keeps its wavevector. The added resistivity times the thickness is for one such face on a film that is much thicker than the mean free path, and doesn't depend on that path. Both are means over the current's directions in the face, unless one is named. A point defect's cross-section is the rise in drift_lost over the flat bare face's, times the area for each defect. The atoms are frozen. Left out are roughness on scales beyond the cell, any conduction by surface states or by a covering layer itself, collisions while an electron lingers at the face, and a thin film's own quantised bands. This method missed its lab check. The main method differed from 14 measured rises in resistivity of thin single-crystal films, of 6 elemental metals, by a factor of 1.8 on average (all too low), with a guessed roughness or cover and the other face diffuse. In the one magnet it was over fourfold too low. It differed from 12 measured effects of covering or roughening a face by a factor of 2.0 on average, and on differences between one metal's covers did hardly better than predicting none. Nearly all of those measurements are from one laboratory. No compound has a firm check. Earlier calculations of scattering at faces missed too. For adsorbates in eight small cells, a cutoff of 570 eV, a thicker slab and a denser self-consistent mesh each moved drift_lost by at most 1.5%, four times the summed k-points by at most 3% (but one bare face's by 7%), and a deeper and finer relaxation by at most 6%. Cells 1.5 times as wide moved it by at most 3% for four rough faces and by +13% for an oxidised one, and raised four lone adsorbates' cross-sections by 0 to 23%. A smearing of 0.2 eV can itself change a face's reflections. Quantum wave packets, in tight-binding models fitted to DFT, were run on wide unrelaxed films 4 to 10 nm thick, with a lifetime of 15 fs. Their rise over the bulk's resistivity was the following multiple of this model's for the same finite film: 1.07 to 1.4 for rough Cu(111) and Cu(100), 1.4 to 1.6 for rough Rh(111), 1.6 to 2.4 for rough Mo(100), 0.8 to 0.9 for flat Cu(111), 1.2 to 1.3 for flat Rh(111), and 1.6 to 1.9 for flat Mo(100). On flat Cu(100) they gave a rise of 2 to 4%, where this model gives under 0.5%."], "members": [{"member": "Ru(0001)", "note": "It has one in each 101 Å².", "r²SCAN": 2.96, "PBEsol": 2.98, "LAK": 2.94}, {"member": "Ru(10-10), ending in Ru that lies 0.78 Å above the next layer", "note": "It has one in each 92 Å².", "r²SCAN": 1.7, "PBEsol": 1.71, "LAK": 1.7}, {"member": "Ru(10-11), ending in Ru that lies 0.34 Å above the next layer", "note": "It has one in each 105 Å².", "r²SCAN": 1.45, "PBEsol": 1.5, "LAK": 1.45}, {"member": "Ru(11-20)", "note": "It has one in each 80 Å².", "r²SCAN": 1.0, "PBEsol": 1.02, "LAK": 0.93}], "agreement": {"margin": 0.2, "all methods": {"on_each_member's_sign": {"agree": 4, "disagree": 0}, "on_each_pair's_order": {"agree": 6, "disagree": 0}}, "PBEsol against r²SCAN": {"on_each_member's_sign": {"agree": 4, "disagree": 0}, "on_each_pair's_order": {"agree": 6, "disagree": 0}, "mean_difference": 0.025, "mean_absolute_difference_as_percent_of_the_mean_size": 1.4, "mean_absolute_difference_in_changes_between_members_as_percent_of_their_mean_size": 2.0}, "LAK against r²SCAN": {"on_each_member's_sign": {"agree": 4, "disagree": 0}, "on_each_pair's_order": {"agree": 6, "disagree": 0}, "mean_difference": -0.0225, "mean_absolute_difference_as_percent_of_the_mean_size": 1.3, "mean_absolute_difference_in_changes_between_members_as_percent_of_their_mean_size": 3.8}}}]}